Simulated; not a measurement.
{"formula": "AgInSe2", "space_group": "R-3m", "property": "surface energy and work function", "of": {"face": "(1 0 -1 4)", "termination": "AgInSe2, with AgInSe2 at 2.83 Å beneath it as cut"}, "method": {"name": "r²SCAN on a slab", "program": "dft", "known_error": "In our r²SCAN tests, work functions were 0.2 eV too low on average and up to 0.7 (37 faces of 16 crystals), and five elements' mean surface energies within 21% of measurement; compounds' are untested."}, "notes": ["The surface stress is rough: in our test on one face of a metal, it went from 0.8 to 1.9 N/m with the mesh and the thickness.", "The cut breaks 6.3 Ag–Se (2.87 Å) and 6.3 In–Se (2.78 Å) bonds per nm², for the two new faces together.", "The slab is bare and stoichiometric. A learned potential (PET-OMat) chose its cut and starting positions, from which r²SCAN relaxed it. A reconstruction may have been missed, and no other thickness was tried.", "The remaining notes are on the crystal's structure and ground state.", "A real form can lie above another if it is made at high pressure or temperature. DFT can also misrank two forms, as r²SCAN puts rutile above anatase, and hcp Co above bcc.", "r²SCAN puts Cu's and Ag's filled d levels too high, so such a compound's gap is typically 0.6 to 1.1 eV too narrow, and can close."], "caution": "Some of these results are doubtful; see the notes after them.", "structure": {"cell": {"a": 3.964, "c": 19.891}, "sites": [["Ag", "3a", 0, 0, 0], ["In", "3b", 0, 0, 0.5], ["Se", "6c", 0, 0, 0.2464]], "relaxed_in": "r²SCAN", "starting_structure": "a calculated one from the Materials Project", "slab": {"atoms": 24, "thickness_A": 17.0, "surface_cell": {"a": 3.96, "b": 8.06, "gamma": 90.0}}}, "values": {"surface_energy_J_per_m2": 0.24, "work_function_eV": null, "tensile_surface_stress_averaged_over_directions_N_per_m": 0.9, "outer_atoms_move_out_from_slab_middle_A": {"Se": {"least": 0.07, "greatest": 0.67}, "In": -0.16, "Ag": -0.06}}, "ground_state": {"method": "r²SCAN", "program": "dft", "energy_above_hull_meV_per_atom": 66, "magnetic_order": "none"}, "notes_on_the_results": {"notes": ["The crystal has next to no gap, but the slab has one of 0.43 eV, and its Fermi level is taken at the middle of that. So its levels are unreliable, and aren't given as values.", "Relaxing forms new Ag–Ag bonds of 2.98 Å.", "It moves Ag atoms by up to 1.1 Å, so the values are of a face that has rearranged, and may no longer end as it was cut.", "The atoms of so soft a crystal can stay where the learned potential left them, with forces under the limit, so the outer atoms' moves are unsure.", "The remaining notes are on the crystal's structure and ground state.", "The crystal lies 66 meV per atom above another structure of this formula, a measured one (COD 1509409) in space group I-42d."]}, "run_times": {"this_property": ["The learned potential PET-OMat, first guess at the structure, which DFT may not use (4 atoms): 7 s on 4 vCPUs (AMD EPYC).", "The learned potential PET-OMat, screening and relaxations of candidate slabs, 3 runs (at most 112 atoms): from 32 s (1 face) to 4.0 min (13 faces) on 16 vCPUs (AMD EPYC), summing to 5.7 min.", "r²SCAN relaxation in a fixed cell, 4 runs (cell with vacuum): from 22 s (16 atoms, 60 k-points, 5 steps) to 5.7 min (40 atoms, 30 k-points, 8 steps) on 16 vCPUs, summing to 7.4 min.", "r²SCAN single point, 6 runs: from 17 s (8 atoms, 1,120 k-points) to 3.5 min (40 atoms, 56 k-points, cell with vacuum) on 16 vCPUs, summing to 6.5 min.", "r²SCAN single point (4 atoms, 2,254 k-points): 42 s on 4 vCPUs (AMD EPYC 9R45).", "r²SCAN single point with band energies, 3 runs (cell with vacuum): from 30 s (16 atoms, 112 k-points, bands at 26 k-points) to 99 s (40 atoms, 56 k-points, bands at 20 k-points) on 16 vCPUs (AMD EPYC), summing to 3.4 min.", "Together these used 6.2 vCPU-hours.", "These runs were for 4 cuts of its faces together."]}}